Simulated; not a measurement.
{"formula": "Li8TaO6", "space_group": "P-1", "property": "altermagnetism and spin splitting", "method": {"name": "r²SCAN", "program": "dft", "known_error": "Its classing of a given order agreed with a second analysis for all 137 antiferromagnets in our tests, so it is as sure as the calculated order and structure."}, "notes": ["The values leave out spin–orbit coupling.", "The remaining notes are on the crystal's structure and ground state.", "The magnetic orders were compared without spin–orbit coupling, which is strong on Ta, and can change which is lowest.", "r²SCAN can choose the wrong magnetic order, or give one to a crystal that really has none."], "caution": "The crystal's structure or ground state is in some doubt; see the notes after the results.", "structure": {"cell": {"a": 5.33, "b": 5.446, "c": 5.932, "alpha": 91.01, "beta": 116.07, "gamma": 118.96}, "sites": [["Li", "2i", 0.1293, 0.2355, 0.636], ["Li", "2i", 0.2625, 0.4973, 0.3674], ["Li", "2i", 0.3009, 0.6301, 0.9745], ["Li", "2i", 0.4126, 0.8986, 0.6481], ["Ta", "1a", 0, 0, 0], ["O", "2i", 0.1291, 0.9052, 0.7542], ["O", "2i", 0.1541, 0.7629, 0.2442], ["O", "2i", 0.4783, 0.3917, 0.2388]], "relaxed_in": "r²SCAN", "starting_structure": "a calculated one from the Open Quantum Materials Database"}, "values": {"is_altermagnet": false, "largest_spin_moment_within_a_sphere_μB": 0.37}, "ground_state": {"method": "r²SCAN", "program": "dft", "energy_above_hull_meV_per_atom": 91, "magnetic_order": "antiferromagnetic"}, "notes_on_the_results": {"notes": ["In the calculated order, spins are parallel out to 5.33 Å, and opposed in all of the Ta–Ta pairs at 5.45 Å and in all at 5.47 Å. The real crystal's pattern can be another.", "It isn't an altermagnet, since a translation takes one spin's atoms to the other's, which makes the two spins' bands the same at every k-point. None of the orders that were searched is one.", "The remaining notes are on the crystal's structure and ground state.", "The crystal's relaxation began in space group R-3 with 15 atoms in the primitive cell, and didn't keep that symmetry.", "Without a U, the gap in r²SCAN of a compound with moments on an open d shell can be several times too narrow."]}}